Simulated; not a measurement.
{"formula": "Y4SnSb2Se", "space_group": "P2/m", "property": "relaxed structure and formation energy", "method": {"name": "r²SCAN+rVV10", "program": "dft"}, "notes": ["A learned potential took the relaxation's first steps, and DFT finished it. No distortion of lower symmetry was looked for, except any that an order of spins or orbitals brings, so the crystal may be unstable against one.", "The values with spin–orbit coupling rest on a further run, with no atom moved. All the others leave it out.", "The hull is built from a list of measured and predicted phases of these elements, in the same method. Most of those were relaxed by a learned potential and then loosely by DFT, which in a few left the potential's cell as it was.", "In our tests the cohesive energies of 22 transition metals missed by 0.4 eV per atom on average, and a compound carries its elements' errors in proportion.", "The states at the Fermi level are averaged over about 0.1 eV.", "A label such as Y1 counts that element's sites, in the structure's order.", "Our list of phases has no other structure of this formula, so none was compared."], "structure": {"cell": {"a": 7.46, "b": 4.302, "c": 7.473, "beta": 109.31}, "sites": [["Y", "2m", 0.2451, 0, 0.7492], ["Y", "2n", 0.2454, 0.5, 0.2511], ["Sn", "1a", 0, 0, 0], ["Sb", "1e", 0.5, 0.5, 0], ["Sb", "1g", 0.5, 0, 0.5], ["Se", "1f", 0, 0.5, 0.5]], "relaxed_in": "r²SCAN+rVV10", "before_relaxation": {"source": "a calculated one from the Alexandria database", "space_group": "P2/m", "cell": {"a": 7.5, "b": 4.311, "c": 7.516, "beta": 109.26}, "sites": [["Y", "2m", 0.2448, 0, 0.7481], ["Y", "2n", 0.2458, 0.5, 0.2523], ["Sn", "1a", 0, 0, 0], ["Sb", "1e", 0.5, 0.5, 0], ["Sb", "1g", 0.5, 0, 0.5], ["Se", "1f", 0, 0.5, 0.5]]}}, "values": {"formation_energy_eV_per_atom": -1.438, "energy_above_hull_meV_per_atom": 21, "cohesive_energy_eV_per_atom": 5.08, "band_gap_eV": 0.0, "states_at_fermi_level_per_eV_per_atom": 0.15, "unenhanced_sommerfeld_coefficient_mJ_per_K2_per_mol_of_atoms": 0.34, "density_g_per_cm3": 5.85, "volume_Å3_per_atom": 28.3, "magnetic_order": "none", "formation_energy_with_spin_orbit_eV_per_atom": -1.44, "band_gap_with_spin_orbit_eV": 0.0, "states_at_fermi_level_with_spin_orbit_per_eV_per_atom": 0.14, "dimensions_of_bonding": 3, "is_polar": false, "nearest_neighbours_Å": {"Y–Se": 3.01, "Y–Sn": 3.02, "Y–Sb": 3.06}, "neighbours": {"Y1": "1 Sn at 3.02 Å, 2 Se at 3.03 Å and 3 Sb at 3.07 Å", "Y2": "1 Se at 3.01 Å, 2 Sn at 3.04 Å and 3 Sb (2 at 3.06 and 1 at 3.08 Å)", "Sn": "6 Y (2 at 3.02 and 4 at 3.04 Å) [octahedron]", "Sb1": "6 Y (4 at 3.07 and 2 at 3.08 Å) [octahedron]", "Sb2": "6 Y (4 at 3.06 and 2 at 3.07 Å) [octahedron]", "Se": "6 Y (2 at 3.01 and 4 at 3.03 Å) [SeY₆ octahedron]"}, "lowest_mixture_of_other_formulas": [{"formula": "Y6Sb5Se", "space_group": "C2/m", "share_of_atoms": 0.6, "formation_energy_eV_per_atom": -1.53, "structure_is_from": "Alexandria"}, {"formula": "Y5Sn3Se", "space_group": "P6_3/mcm", "share_of_atoms": 0.175, "formation_energy_eV_per_atom": -1.234, "structure_is_by_analogy": true}, {"formula": "Y3SnSe2", "space_group": "C2/c", "share_of_atoms": 0.167, "formation_energy_eV_per_atom": -1.709, "structure_is_from": "Alexandria"}, {"formula": "YSn2", "space_group": "Cmcm", "share_of_atoms": 0.058, "formation_energy_eV_per_atom": -0.69, "structure_is_from": "the Materials Project"}], "energy_above_that_mixture_meV_per_atom": 21}, "notes_on_the_results": {"notes": ["The formation energy is relative to hcp Y (ferromagnetic in r²SCAN+rVV10, unlike the real metal; the moments lower that metal by about 40 meV per Y atom), grey Sn, rhombohedral Sb and trigonal Se.", "No lower state came from starting with parallel spins.", "Its electrons could fill whole bands, but these overlap the next by at least 1.35 eV."], "on_the_method": {"known_error": "On compounds with a large volume per atom in our tests, it missed measured formation enthalpies by 0.06 eV per atom and volumes by 1.7% on average. Its competing phases and elements may have used any of our builds. Put on one zero, their energies agreed within 0.13 meV per atom in nine of ten, but about one magnetic run in fifty ended in another state."}}, "run_times": {"relaxation_and_ground_state": ["The learned potential PET-MAD, first guess at the structure, which DFT may not use (8 atoms): 19 s on 4 vCPUs (Intel Xeon).", "r²SCAN+rVV10 single point, 2 runs (8 atoms): 11 s (128 k-points, light settings) and 12 s (48 k-points, spin-polarised) on 4 vCPUs (AMD EPYC).", "r²SCAN+rVV10 single point, 3 runs (8 atoms): from 5 s (128 k-points, spin-polarised, light settings) to 9 s (384 k-points) on 16 vCPUs (AMD EPYC), summing to 22 s.", "r²SCAN+rVV10 relaxation, 2 runs (8 atoms): 11 s (168 k-points, 5 steps) and 17 s (384 k-points, 4 steps) on 16 vCPUs (AMD EPYC).", "r²SCAN+rVV10 single point with band energies (8 atoms, 224 k-points, bands at 311 k-points): 15 s on 16 vCPUs (AMD EPYC).", "r²SCAN+rVV10 single point with density of states (8 atoms, 80 k-points, 640-point k-mesh for the density of states): 9 s on 16 vCPUs (AMD EPYC).", "r²SCAN+rVV10+SOC single point with density of states (8 atoms, 80 k-points, 640-point k-mesh for the density of states): 26 s on 16 vCPUs (AMD EPYC).", "Together these used 29 vCPU-minutes."]}}